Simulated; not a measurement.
{"formula": "Mg2Pd2Bi", "space_group": "P4/mbm", "property": "electric field gradients and quadrupole couplings", "method": {"name": "r²SCAN", "program": "our DFT code", "known_error": "In our tests on 74 crystals, 83 quadrupole couplings of various elements lay typically 10% from the measured ones, and within 25% four times in five, though small ones can be far off."}, "notes": ["The gradients are for atoms at rest. Vzz is the tensor's principal value of largest size. A coupling is the size of eQVzz/h, for the isotope's tabulated quadrupole moment Q (Stone, IAEA, INDC(NDS)-0833, 2021, and for Bi arXiv:2503.19488). The gradients are calculated with harder PAW data than usual, which can change the gradients at elements other than Bi by about a tenth.", "Spin–orbit coupling is left out, which can move the gradients at and beside Bi. In our tests it moved some heavy elements' by next to nothing, and Bi's in Bi₂Se₃ by over half.", "The gradient at Pd is what is left of large parts that cancel. In our repeats of gradients over 0.3 × 10²¹ V/m² that passed our other checks, our DFT code's and VASP's sizes differed by over a quarter at 3 of 36 sites of Pd and 12 of 55 of Pt."], "caution": "Some of these results are doubtful; see the notes after them.", "values": {"sites": {"Mg": {"Vzz_1e21_V_per_m2": 1.56, "asymmetry": 0.52, "isotope": "25Mg", "quadrupole_coupling_size_MHz": 7.52, "highest_NQR_line_MHz": 2.15}, "Pd": {"Vzz_1e21_V_per_m2": -1.81, "asymmetry": 0.3, "isotope": "105Pd", "quadrupole_coupling_size_MHz": 28.9, "highest_NQR_line_MHz": 8.53}, "Bi": {"Vzz_1e21_V_per_m2": 22.3, "asymmetry": 0.0, "Vzz_axis": "along c", "isotope": "209Bi", "quadrupole_coupling_size_MHz": 228, "highest_NQR_line_MHz": 38.0}}}, "structure": {"cell": {"a": 7.554, "c": 3.296}, "sites": [["Mg", "4g", 0.1526, 0.6526, 0], ["Pd", "4h", 0.3622, 0.8622, 0.5], ["Bi", "2b", 0, 0, 0.5]], "relaxed_in": "r²SCAN", "starting_structure": "a calculated one from the Alexandria database"}, "ground_state": {"method": "r²SCAN", "program": "our DFT code", "energy_above_hull_meV_per_atom": 107, "magnetic_order": "none"}, "notes_on_the_results": {"notes": ["At Bi, a coarser mesh of k-points changes the gradient by 5%.", "By Löwdin's projections, Bi's p orbital along the axis of Vzz holds 1.10 electrons, and the two across it 1.33 each on average. These counts move charge from anions to cations, so they compare only between sites with like neighbours, and to about 0.03 electron. In our tests such counts followed large changes of a gradient, but not always those of about 10%.", "At Mg and Pd, a coarser mesh of k-points may change the gradient by up to a quarter, or by 0.04 × 10²¹ V/m² where it is small."]}, "run_times": {"this_property": ["Our DFT code, r²SCAN single point with electric field gradients (10 atoms, 2,106 k-points, 800 eV cutoff): 56 s on 16 vCPUs (Intel Xeon).", "Our DFT code, r²SCAN single point with electric field gradients (10 atoms, 980 k-points, 800 eV cutoff): 1.7 min on 4 vCPUs (Intel Xeon).", "Our DFT code, r²SCAN single point (10 atoms, 450 k-points): 40 s on 4 vCPUs (Intel Xeon).", "Together these used 24 vCPU-minutes."]}}